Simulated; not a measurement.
{"formula": "Ag2SnTe2", "space_group": "Pm", "property": "refractive index and optical absorption", "method": {"name": "r²SCAN+rVV10 by independent particles, moved to HSE06's gap, without excitons, local fields, phonons or spin–orbit coupling", "program": "dft", "known_error": "In our tests on 54 crystals with direct gaps over 1.2 eV, it missed the refractive index measured below the gap by 3% on average, while Abbe numbers were about a quarter too high, and absorption near the edge was often only half the measured."}, "notes": ["If p, d or f levels of Te form a band edge, spin–orbit coupling mixes them, which can shrink the spread between polarisations.", "The onsets share the error of HSE06's gap. In our tests on 80 compounds of Cu or Ag, HSE06 missed the measured gap by 0.35 eV on average, and was usually too narrow.", "Coordinates of k are in the reciprocal axes of the conventional cell.", "The remaining notes are on the crystal's structure and ground state.", "The ground state's two gaps alone don't show whether spin–orbit coupling has inverted the bands.", "r²SCAN+rVV10 puts Cu's and Ag's filled d levels too high, so such a compound's gap is typically 0.6 to 1.1 eV too narrow, and can close.", "With spin–orbit coupling a gap in r²SCAN+rVV10 is usually too narrow, unless the bands are inverted, so it needn't be nearer the real one than the gap without."], "caution": "Some of these results are doubtful; see the notes after them.", "structure": {"cell": {"a": 4.322, "b": 4.471, "c": 7.484, "beta": 106.1}, "sites": [["Ag", "1a", 0, 0, 0], ["Ag", "1b", 0.4829, 0.5, 0.9657], ["Sn", "1a", 0.7437, 0, 0.4204], ["Te", "1a", 0.3459, 0, 0.7318], ["Te", "1b", 0.081, 0.5, 0.2558]], "relaxed_in": "r²SCAN+rVV10", "starting_structure": "a calculated one from the Alexandria database"}, "values": {"refractive_index_at_long_wavelengths": 4.21, "electronic_permittivity": 17.7, "refractive_index_at_589_nm": 4.32, "refractive_index_at_589_nm_by_polarisation": {"at 27° from a": 4.16, "along b": 4.07, "at 43° from c": 4.88}, "birefringence_at_long_wavelengths": 0.539, "birefringence_at_589_nm": 0.813, "abbe_number": null, "onset_of_direct_absorption_at_1_per_μm_eV": 0.78, "onset_above_band_gap_eV": 0.15, "onset_of_direct_absorption_at_10_per_μm_eV": 1.46, "direct_absorption_at_589_nm_per_μm": 48, "efficiency_of_an_ideal_solar_cell_0.5_μm_thick_by_direct_absorption_percent": 18.0}, "ground_state": {"method": "r²SCAN+rVV10", "program": "dft", "energy_above_hull_meV_per_atom": 91, "magnetic_order": "none"}, "notes_on_the_results": {"notes": ["Every transition is moved up by 0.22 eV, which makes the least direct gap 0.76 eV, as in HSE06. The band gap in HSE06 is 0.63 eV, and without phonons nothing is absorbed between the two.", "The transition across r²SCAN+rVV10's least direct gap, at a point near k = (0.33, 0.01, −0.18), is allowed: its Kane energy 2|p|²/m is 1.80 eV, as a mean over polarisations. Another strong transition lies only 0.04 eV higher, and isn't counted.", "Some polarisation reaches 1 per μm at 0.76 eV, and at 1.13 eV all of them do, a spread of 0.37 eV. The first polarisation lies at 3° from a and the last at 28° from c, 81° apart.", "Up to 8 eV, the mean ε₂, smoothed by 0.1 eV, has peaks of 21 at 1.9 eV and 20 at 2.9 eV.", "Light of 589 nm lies above the direct gap, so the index there is the real part of a complex one, which we haven't tested and which can change fast with the wavelength. The mean index doesn't rise from 656 nm to 486, where it is 4.86 and 3.84, so it has no Abbe number.", "Sunlight (AM1.5G) offers 61.4 mA/cm² above the band gap of 0.63 eV, of which a film 500 nm thick on a mirror, with no reflection at its front, absorbs 55.3 by direct transitions. With only the radiative loss of a perfect absorber with that gap, a film's efficiency would be 18.0%.", "Spin–orbit coupling, which is left out, narrows the least direct gap by 0.25 eV, and may move the onsets by as much. A solar cell's efficiency could be far from this one."]}, "run_times": {"this_property": ["HSE06 single point with band energies (5 atoms, 112 k-points, bands at 9 k-points): 25 s on 16 vCPUs (AMD EPYC).", "HSE06 single point (5 atoms, 112 k-points): 16 s on 16 vCPUs (AMD EPYC).", "r²SCAN+rVV10 single point with independent-particle optics (5 atoms, 224 k-points, 112-point k-mesh for the optics, 68 bands, k·p interpolation between the k-points): 50 s on 4 vCPUs (AMD EPYC).", "r²SCAN+rVV10 single point with independent-particle optics (5 atoms, 224 k-points, 1 k-point for the optics, 9 empty bands): 30 s on 4 vCPUs (AMD EPYC).", "Together these used 16 vCPU-minutes."]}}